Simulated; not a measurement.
{"formula": "BaNi5Sn2", "space_group": "Immm", "property": "magnetic moments under pressure", "method": {"name": "r²SCAN, from cells of slightly less and more volume with the shape and atoms relaxed, at 0 K", "program": "dft", "known_error": "In our tests of r²SCAN on three strongly magnetic metals, the net moment's fall with pressure was within 12% of the measured one in two of them, but three times too small in YFe₂, and in 29 crystals whose d ln m/d ln V was 1 or more, another meta-GGA found no magnetic order in half, and typically differed by a factor of two in the rest."}, "notes": ["The values leave out spin–orbit coupling."], "caution": "Some of these results are doubtful; see the notes after them.", "values": {"log_moment_slope_with_log_volume": 21.3, "hydrostatic_bulk_modulus_GPa": 93.2}, "structure": {"cell": {"a": 4.028, "b": 6.584, "c": 10.518}, "sites": [["Ba", "2a", 0, 0, 0], ["Ni", "2d", 0.5, 0, 0.5], ["Ni", "8l", 0, 0.1772, 0.3823], ["Sn", "4j", 0.5, 0, 0.2629]], "relaxed_in": "r²SCAN", "starting_structure": "a guess, made by putting other elements into a known structure and scaling its cell"}, "ground_state": {"method": "r²SCAN", "program": "dft", "energy_above_hull_meV_per_atom": 260, "magnetic_order": "ferromagnetic", "kind_of_order_is_decided_in_this_method": false}, "notes_on_the_results": {"notes": ["With 2% less and more volume (steps of 0.02 in ln V), and the shape and atoms relaxed, in the same magnetic order, the pressure changes by +1.95 and −1.78 GPa, which is a bulk modulus of 93.2 GPa. Each 1% of volume changes a by 0.48%, b by 0.33% and c by 0.18%.", "The integral of the spin density's size, which is 0.06 μB per atom, changes by −47.13% when squeezed and by +38.01% when stretched, so d ln m/d ln V is 21.29. The net moment changes by −0.186 and +0.146 μB per formula unit.", "A small strain leads to a lower energy, so the structure may be unstable, and these results are for it with its symmetry kept.", "The remaining notes are on the crystal's structure and ground state.", "The crystal's relaxation moved far from the starting structure.", "The magnetic order is undecided, since the lowest states are too close to rank with confidence. DFT often gives a metal weak moments that the real one lacks, so this one's may not be real."]}, "run_times": {"this_property": ["r²SCAN relaxation in a fixed cell, 8 runs (8 atoms, 648 k-points, spin-polarised): from 22 s (1 step) to 1.7 min (4 steps) on 16 vCPUs (Intel Xeon), summing to 7.6 min."]}}